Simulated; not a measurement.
{"formula": "Mg2CdTe3", "space_group": "Cc", "property": "point defect", "of": {"defect": "Li on Cd's site"}, "method": {"name": "r²SCAN+rVV10 supercell at one k-point, searched from several starting structures in PBEsol, corrected for its size, and set against HSE06's band edges", "program": "VASP 6.6.1, with our DFT code for the band edges and the permittivity, and pydefect 0.10.1 for the correction", "known_error": "Twenty-four acceptors' levels were 0.26 eV from measured ones on average, and mostly too deep, and localised holes were up to 0.8 eV too deep; formation energies were 0.5 eV off for Schottky and Frenkel pairs, nearly all in halides, and a like calculation of neutral oxygen vacancies was 0.8 eV off."}, "notes": ["Charges from +1 to −1 were calculated, in a supercell of 48 atoms whose images lie 12.1 Å apart. There, at one mean-value k-point, away from Γ, VASP relaxed eight defect structures with PBEsol, and then, with r²SCAN+rVV10, the best at each charge that the defect held. A relaxation stops, often at its first step in the second functional, once it is predicted to gain under 4 meV more in the first or 8 meV in the second, and that gain is counted. One that runs out of steps may have up to 50 meV left. The size correction (after Kumagai and Oba) uses a static permittivity of 8.1 to 8.2 by axis.", "The remaining notes are on the crystal's structure and ground state.", "The gap in r²SCAN+rVV10 is typically 20 to 30% too narrow, by our tests.", "With spin–orbit coupling a gap in r²SCAN+rVV10 is usually too narrow, so it needn't be nearer the real one than the gap without."], "caution": "Some of these results are doubtful; see the notes after them.", "structure": {"cell": {"a": 7.914, "b": 13.713, "c": 7.921, "beta": 109.45}, "sites": [["Mg", "4a", 0, 0.0831, 0], ["Mg", "4a", 0.0017, 0.2495, 0.5001], ["Cd", "4a", 0.0016, 0.4161, 1.0007], ["Te", "4a", 0.3733, 0.0853, 0.122], ["Te", "4a", 0.3748, 0.2524, 0.6272], ["Te", "4a", 0.3806, 0.4166, 0.1272]], "relaxed_in": "r²SCAN+rVV10", "starting_structure": "a calculated one from the Alexandria database"}, "values": {"host_band_gap_eV": 2.71, "stable_charges": [0, -1], "further_charges_may_be_stable": true, "transition_levels": [{"charges": "0/-1", "above_valence_band_eV": 0.56, "below_conduction_band_eV": 2.15, "kind": "hole localised at the defect"}], "formation_energy_with_fermi_level_at_valence_band_top_eV": {"+1": 1.22, "0": 0.99, "-1": 1.55}, "formation_energy_with_fermi_level_in_mid_gap_eV": 0.2, "growth_for_these_energies": {"favours_the_defect": "most", "chemical_potentials_from_elements_at_0_K_eV": {"Li": -1.72, "Cd": -0.94}, "in_equilibrium_with": ["solid MgTe from the Materials Project", "solid Li₂Te from the Materials Project", "solid MgTe₂ from the Materials Project"]}, "unpaired_electrons": {"0": 1, "-1": 0}, "capture_of_a_carrier": {"charge_before": 0, "captures": "electron", "zero_phonon_line_eV": 2.15, "relaxation_energy_eV": 0.4, "mean_phonon_energy_meV": 23, "huang_rhys_factor": 17.7, "classical_barrier_to_nonradiative_capture_eV": 1.92, "emission_peak_if_radiative_eV": 1.75, "emission_width_at_300_K_eV": 0.35}}, "ground_state": {"method": "r²SCAN+rVV10", "program": "our DFT code", "energy_above_hull_meV_per_atom": 2, "magnetic_order": "none"}, "notes_on_the_results": {"notes": ["Aligned by the mean electrostatic potential, HSE06's valence-band top lies 0.26 eV below r²SCAN+rVV10's, and its conduction-band bottom 0.06 eV above r²SCAN+rVV10's, whose gap is 2.39 eV with the supercell's settings. These values leave out spin–orbit coupling, which narrows the ground state's gap by 0.26 eV. Unless it is said below, a deep level stays put while those edges move, so its depth changes by that edge's shift.", "At the level (0/−1) the hole is localised on a single Te (one with 1 Cd, 1 Li and 2 Mg neighbours). Its energy is taken from the orbital that it empties, in the distorted cell with that orbital filled, since r²SCAN would spread it out, and moves with the valence-band top from r²SCAN to HSE06. It isn't known whether the defect can turn positive, since no starting structure put a second hole into the first one's distortion.", "At a charge of −1, it has 4 Te at 2.75 Å, where Cd had 4 Te at 2.83 Å. At a charge of 0 the defect has the localised hole. 55% of its orbital is on one Te, with 7% on another Te, 4.4 Å away. The first Te's 2 bonds to Mg, of 2.75 Å, lengthen by 0.07 Å, its bond to Li, of 2.75 Å, lengthens by 0.46 Å, and its bond to Cd, of 2.80 Å, lengthens by 0.06 Å. The Te moves 0.35 Å relative to those neighbours.", "At a charge of +1 it or the atoms near it can rearrange, but the best such structure that was found misses being stable by 0.23 eV where it comes nearest: it has 4 Te at 2.64 to 2.86 Å, where Cd had 4 Te at 2.83 Å, and lies 0.6 Å off the site, and 2 Te atoms have moved 0.8 to 1.0 Å off their sites.", "These energies put the crystal 2 meV per atom above its competing phases of other formulas, which is within the functional's error, so it is taken as level with them, which narrows the chemical potentials' range or fixes them.", "At a charge of 0 the defect can capture an electron from the conduction-band bottom, which frees 2.15 eV. The atoms then move, by 4.5 amu^½ Å in mass-weighted distance, and give 0.40 eV to phonons, so the emission peaks at 1.75 eV. Of that relaxation, 0.09 eV is the correction for the cell's size, mostly for the ions' polarisation beyond it. The motion and its forces are only those within the cell. By the forces that set off that motion, the phonons' mean energy is 23 meV, and so the Huang–Rhys factor is 18. That makes the band 0.22 eV wide at half its height in the cold, and 0.35 eV at 300 K. The two states' parabolas cross 1.9 eV up, which is the classical barrier to capture without light. Any error in HSE06's gap passes into these energies. Stiff modes rule the phonons' mean energy, so the Huang–Rhys factor is a lower bound. In our tests in GaN, this method's emission peaks were 0.15 to 0.9 eV too low.", "With the Fermi level less than 1.16 eV below the conduction-band bottom its energy is below zero, so it would form until it had pushed the Fermi level back.", "Only the nearest neighbours are listed, so longer bonds may be left out. HSE06 often makes so wide a gap too narrow, by a few tenths of an eV or, in the widest, by over 2 eV, so levels may lie further from one edge or both than is given, and one just inside the true gap may be missed. The edges' error also passes into the formation energies of charged states, and of those with a shallow or localised carrier."]}, "run_times": {"this_property": ["Our DFT code, r²SCAN single point, 2 runs (12 atoms): 36 s (3×3×3 k-mesh) and 56 s (96 k-points) on 4 vCPUs (Intel Xeon Platinum 8488C).", "Our DFT code, r²SCAN single point with band energies, 3 runs (12 atoms): from 12 s (3×3×3 k-mesh, bands at 5 k-points) to 37 s (3×3×3 k-mesh, bands at 80 k-points) on 4 vCPUs (AMD EPYC), summing to 81 s.", "Our DFT code, HSE06 single point with band energies (12 atoms, 3×3×3 k-mesh, bands at 1 k-point): 86 s on 16 vCPUs (AMD EPYC).", "Our DFT code, r²SCAN DFPT Γ-point phonons, permittivity and Born charges with their ground state (12 atoms, 36 k-points, further k-points of its own for the field's response): 77 s on 16 vCPUs (AMD EPYC).", "pydefect, finite-size charge corrections, 15 runs: 2 to 3 s each on 4 vCPUs (AMD EPYC), summing to 37 s.", "Its runs, timed or not, include those on the perfect crystal, and any on an element, but not those behind its hull of competing phases."]}}